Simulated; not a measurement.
{"title": "Zn in place of In, by its depth in InN(10-10)", "sort": "surface segregation", "process": "epitaxy on InN from the vapour, or its doping, pretreatment or contamination", "equation": "Zn (deep) + In (shallow) → Zn (shallow) + In (deep)", "surface": "InN(10-10): the unreconstructed m-plane. It is clean.", "series": [{"series": "surface segregation, as the crystal changes (dopant: Zn; its sublattice: cation sites; face: (10-10); cover: none)", "what_changes": "the crystal", "here": "InN"}, {"series": "surface segregation, as the dopant changes (its sublattice: cation sites; crystal: InN; face: (10-10); cover: none)", "what_changes": "the dopant", "here": "Zn"}, {"series": "surface segregation, as the face changes (dopant: Zn; its sublattice: cation sites; crystal: InN; cover: none)", "what_changes": "the face", "here": "(10-10)"}], "method": {"slab": "The slab has 10 atomic layers, and was built at the bulk's r²SCAN+rVV10 lattice constants. Its lowest two layers are held, as is the underside's ending of H. The top's reconstruction and cover were chosen, and weren't tested against others. The dopant was relaxed from the lattice's sites. No other form, such as an interstitial, was searched for. For this record DFT relaxed all but the 48 held atoms of the slab's 176 (In₇₉ZnN₈₀H₁₆), in a periodic cell of 14.15 by 11.41 Å at 90° (1.61 nm²) that is 27.5 Å high.", "dft": "Plane-wave PAW DFT in our DFT code, with a cutoff of 510 eV (around which the plane waves fade out), a 2×2 mesh of k-points shifted from Γ by 0.5 and 0.5 of a step, Gaussian smearing of 0.02 eV and a dipole correction. Structures were converged on r²SCAN+rVV10's own forces, to 0.03 eV/Å unless a doubt says otherwise, by our optimiser, in which a learned potential only chooses the next point. Each energy is then a single point with a search for lower electronic states, magnetic ones included. The values in HSE06-D3(BJ), rev-vdW-DF2 and RPBE are such single points on r²SCAN+rVV10's structures, and not those methods' own minima or saddles. RPBE has no dispersion term, so can put a state that dispersion binds, as it does a large adsorbed molecule, far too high.", "search": "Each slab was relaxed by DFT from the built lattice, with no search for rebuilt forms, so a lower form may exist."}, "known_errors": ["This sort of step missed our check against measurements. Against 6 measured segregation enthalpies on Si(001) and Ge(001), r²SCAN+rVV10 was off by 0.29 eV on average (53% of their mean size), and too low in 4. On the same structures the error was 0.30 eV (53%) in HSE06-D3(BJ), 0.26 eV (47%) in rev-vdW-DF2, 0.28 eV (51%) in RPBE. Of 9 differences over 0.3 eV between those cases, r²SCAN+rVV10 had the right sign in 8, and was off by 0.39 eV (72%) on average. The references are all one laboratory's, from growth that may not have reached equilibrium, and no compound was checked.", "On our structures, mostly of non-metals, VASP's single points repeated 133 of r²SCAN+rVV10's barriers to 0.008 eV on average (1% of their mean size), and 159 reaction energies to 0.012 eV (1%). A finer k-mesh moved such values by under 0.01 eV on average (under 1%), and by 0.17 eV at most.", "Segregation energies can depend more on the k-mesh than that average, where the dopant gives a carrier. A dopant can also give its carrier to the surface's own states, and its energy then needn't have levelled off by the deep reference's layer.", "Energies are electronic ones, extrapolated to no smearing, with no zero-point, thermal or entropy terms and no spin–orbit coupling. They hold for this slab and coverage, and the slab's size wasn't varied for this case."], "doubts": ["Some of these results are doubtful; see the notes after them."], "values": [{"quantity": "segregation energy to the top atomic layer", "definition": "The neutral slab's energy with the Zn atom there, less that with it in the sixth atomic layer, so it's negative where the shallower site is favoured. There is one Zn atom to 161 Å² of the face, so neither state is the dilute bulk's. A state whose carrier was spread out was also relaxed from the structure and moments of one in which it's trapped.", "eV": {"r²SCAN+rVV10": -1.23, "HSE06-D3(BJ)": -1.67, "rev-vdW-DF2": -0.89, "RPBE": -0.98}, "agreement": "The slab's 3 methods with dispersion agree on the sign, and span 0.78 eV, or 63% of r²SCAN+rVV10's value. RPBE, without dispersion, has the same sign as r²SCAN+rVV10."}, {"quantity": "segregation energy to the second atomic layer", "definition": "As for the value before, at this site.", "eV": {"r²SCAN+rVV10": -0.25, "HSE06-D3(BJ)": -0.57, "rev-vdW-DF2": -0.08, "RPBE": -0.13}, "agreement": "The slab's 3 methods with dispersion agree on the sign, and span 0.49 eV, or 196% of r²SCAN+rVV10's value. RPBE, without dispersion, has the same sign as r²SCAN+rVV10."}, {"quantity": "segregation energy to the third atomic layer", "definition": "As for the value before, at this site.", "eV": {"r²SCAN+rVV10": -0.28, "HSE06-D3(BJ)": -0.48, "rev-vdW-DF2": -0.22, "RPBE": -0.23}, "agreement": "The slab's 3 methods with dispersion agree on the sign, and span 0.26 eV, or 93% of r²SCAN+rVV10's value. RPBE, without dispersion, has the same sign as r²SCAN+rVV10."}, {"quantity": "segregation energy to the fourth atomic layer", "definition": "As for the value before, at this site.", "eV": {"r²SCAN+rVV10": -0.07, "HSE06-D3(BJ)": -0.2, "rev-vdW-DF2": -0.03, "RPBE": -0.03}, "agreement": "The slab's 3 methods with dispersion agree on the sign, and span 0.17 eV."}], "states": {"about": "All of these are r²SCAN+rVV10's, unless a key names another method. An atom's number is its place in the cell, and a bonded neighbour is any atom within about 1.3 times the sum of the covalent radii, which at a saddle can be a mere contact. Atoms' moments are Hirshfeld's. A slab's gap and edges are those of the whole thin slab at its k-points, surface states and underside included, so they aren't the material's own. Those points omit Γ, so they can overstate even the slab's gap, and serve only to compare states. The dipole is the whole cell's, and is positive where its positive end is on top.", "each": [{"state": "Zn in the top atomic layer", "formula": "In₇₉ZnN₈₀H₁₆", "forms_relaxed_by_dft": 1, "bonded_neighbours_Å": {"Zn2": "N23 1.94, N22 1.94, N6 1.96"}, "bader_charges_e": {"Zn2": 1.08}, "moments_muB": {"cell": 1.0, "N6": 0.79}, "gap_eV": {"r²SCAN+rVV10": 0.95, "HSE06-D3(BJ)": 1.7}, "band_edges_from_the_vacuum_eV": {"r²SCAN+rVV10": {"highest_filled": -5.38, "lowest_empty": -4.42}, "HSE06-D3(BJ)": {"highest_filled": -5.7, "lowest_empty": -4.0}}, "dipole_e_Å": 0.56, "positions_Å": "Zn2 5.31 2.87 20.46; N6 5.31 4.82 20.64; N22 3.59 2.14 19.91; N23 7.02 2.14 19.91"}, {"state": "Zn in the second atomic layer", "formula": "In₇₉ZnN₈₀H₁₆", "forms_relaxed_by_dft": 1, "bonded_neighbours_Å": {"Zn18": "N13 1.96, N14 2.00, N22 2.02, N46 2.09"}, "bader_charges_e": {"Zn18": 1.15}, "moments_muB": {"cell": 1.0, "N14": 0.74}, "gap_eV": {"r²SCAN+rVV10": 0.57, "HSE06-D3(BJ)": 1.38}, "band_edges_from_the_vacuum_eV": {"r²SCAN+rVV10": {"highest_filled": -5.13, "lowest_empty": -4.56}, "HSE06-D3(BJ)": {"highest_filled": -5.43, "lowest_empty": -4.04}}, "dipole_e_Å": 0.62, "positions_Å": "N13 1.85 -0.58 20.86; N14 5.20 -0.68 20.61; Zn18 3.46 0.01 19.89; N22 3.54 2.03 19.88; N46 3.55 -0.70 17.93"}, {"state": "Zn in the third atomic layer", "formula": "In₇₉ZnN₈₀H₁₆", "forms_relaxed_by_dft": 1, "bonded_neighbours_Å": {"Zn34": "N53 2.03, N54 2.03, N38 2.06, N22 2.13"}, "bader_charges_e": {"Zn34": 1.11}, "moments_muB": {"cell": 1.0, "N6": 0.28, "N5": 0.21, "N38": 0.17}, "gap_eV": {"r²SCAN+rVV10": 0.11, "HSE06-D3(BJ)": 0.6}, "band_edges_from_the_vacuum_eV": {"r²SCAN+rVV10": {"highest_filled": -5.34, "lowest_empty": -5.23}, "HSE06-D3(BJ)": {"highest_filled": -5.55, "lowest_empty": -4.95}}, "dipole_e_Å": 0.62, "positions_Å": "N22 3.53 2.11 19.78; Zn34 3.54 2.83 17.77; N38 3.54 4.89 17.88; N53 1.84 2.17 16.88; N54 5.23 2.17 16.88"}, {"state": "Zn in the fourth atomic layer", "formula": "In₇₉ZnN₈₀H₁₆", "forms_relaxed_by_dft": 1, "bonded_neighbours_Å": {"Zn50": "N46 2.04, N47 2.04, N54 2.06, N78 2.06"}, "bader_charges_e": {"Zn50": 1.13}, "moments_muB": {"cell": 1.0, "N14": 0.25, "N47": 0.14, "N46": 0.11, "N15": 0.11}, "gap_eV": {"r²SCAN+rVV10": 0.12, "HSE06-D3(BJ)": 0.55}, "band_edges_from_the_vacuum_eV": {"r²SCAN+rVV10": {"highest_filled": -5.28, "lowest_empty": -5.17}, "HSE06-D3(BJ)": {"highest_filled": -5.5, "lowest_empty": -4.94}}, "dipole_e_Å": 0.65, "positions_Å": "N46 3.62 -0.67 17.81; N47 6.99 -0.67 17.80; Zn50 5.30 -0.02 16.85; N54 5.30 2.04 16.83; N78 5.31 -0.69 14.90"}, {"state": "Zn in the sixth atomic layer", "formula": "In₇₉ZnN₈₀H₁₆", "forms_relaxed_by_dft": 2, "bonded_neighbours_Å": {"Zn82": "N77 2.06, N86 2.06, N78 2.06, N110 2.07"}, "bader_charges_e": {"Zn82": 1.13}, "moments_muB": {"cell": 1.0}, "gap_eV": {"r²SCAN+rVV10": 0.06, "HSE06-D3(BJ)": 0.23}, "band_edges_from_the_vacuum_eV": {"HSE06-D3(BJ)": {"highest_filled": -5.63, "lowest_empty": -5.4}}, "dipole_e_Å": 0.64, "positions_Å": "N77 1.85 -0.69 14.74; N78 5.23 -0.69 14.74; Zn82 3.54 -0.02 13.78; N86 3.54 2.04 13.76; N110 3.54 -0.69 11.82"}]}, "notes_on_the_results": {"doubts": ["In the deep reference the dopant's carrier is spread out, while with the dopant in some shallower sites it's trapped on one other atom. Those values include that trapping, which a hybrid tends to favour."]}, "run_times": ["r²SCAN+rVV10 relaxation in our DFT code, with the learned potential PET-MAD choosing the steps, 6 runs (176 atoms): 531 to 2,238 s each on 32 vCPUs (AMD EPYC, Intel Xeon).", "r²SCAN+rVV10 single point in our DFT code, with a search for lower electronic states, 6 runs (176 atoms): 216 to 739 s each on 32 vCPUs (AMD EPYC).", "rev-vdW-DF2 single point in our DFT code, with a search for lower electronic states, 5 runs (176 atoms): 128 to 586 s each on 32 vCPUs (AMD EPYC, Intel Xeon).", "RPBE single point in our DFT code, with a search for lower electronic states, 5 runs (176 atoms): 143 to 852 s each on 32 vCPUs (AMD EPYC, Intel Xeon).", "HSE06-D3(BJ) single point in our DFT code, with a search for lower electronic states, 4 runs (176 atoms): 47 to 72 s each on one H100.", "HSE06-D3(BJ) single point in our DFT code, with a search for lower electronic states (176 atoms): 1,072 s on 60 vCPUs (AMD EPYC)."]}